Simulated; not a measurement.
{"formula": "NaWF6", "space_group": "C2/m", "property": "refractive index and optical absorption", "method": {"name": "r²SCAN+U by independent particles, moved to HSE06's gap, without excitons, local fields, phonons or spin–orbit coupling", "program": "dft", "known_error": "We have no test on magnets, and in our tests on 54 other crystals with direct gaps over 1.2 eV, it missed the refractive index measured below the gap by 3% on average."}, "notes": ["Those differ slightly, which adds to the error of any difference between the runs, and can by itself fail a check.", "In a magnet one shift for all transitions is crude, and those within an ion's own shell, which colour many such crystals, are missing. If p, d or f levels of W form a band edge, spin–orbit coupling mixes them, which can brighten a weak or forbidden transition, though not one that parity forbids.", "Spin–orbit coupling, which is left out, may change the gap and this spectrum.", "The onsets share the error of HSE06's gap. In our one test on a magnet of a 4d or 5d metal HSE06's gap was about 2 eV wider than the measured one, and in 44 magnetic insulators of 3d metals it missed by 0.7 eV on average.", "Coordinates of k are in the reciprocal axes of the conventional cell.", "The remaining notes are on the crystal's structure and ground state.", "The gap in r²SCAN+U may be too narrow, but a U on Mo or W can also open a gap in a crystal that is really a metal.", "The magnetic orders were compared without spin–orbit coupling, which is strong on W, and can change which is lowest.", "r²SCAN+U can choose the wrong magnetic order, or give one to a crystal that really has none.", "A U can give moments to a compound with one d electron that really has none, as it does the metal SrVO₃, and VO₂, whose ions really pair.", "With a U, an order of the d orbitals can distort a crystal far more than it really does."], "caution": "The crystal's structure or ground state is in some doubt; see the notes after the results.", "structure": {"cell": {"a": 9.595, "b": 6, "c": 5.571, "beta": 122.66}, "sites": [["Na", "2a", 0, 0, 0], ["W", "2d", 0, 0.5, 0.5], ["F", "4i", 0.2698, 0, 0.362], ["F", "8j", 0.0479, 0.2701, 0.7679]], "relaxed_in": "r²SCAN+U (U = 3 eV on W)", "starting_structure": "a calculated one, made by putting other elements into a structure from the Materials Project or the Crystallography Open Database and relaxing it with the learned potential PET-OMat"}, "values": {"refractive_index_at_long_wavelengths": 1.47, "electronic_permittivity": 2.16, "refractive_index_at_589_nm": 1.49, "refractive_index_at_589_nm_by_polarisation": {"at 27° from c": 1.48, "at 60° from a": 1.5, "along b": 1.5}, "birefringence_at_long_wavelengths": 0.011, "birefringence_at_589_nm": 0.015, "abbe_number": null, "onset_of_direct_absorption_at_1_per_μm_eV": 6.11, "onset_above_band_gap_eV": 4.01, "onset_of_direct_absorption_at_10_per_μm_eV": 6.39, "direct_absorption_at_589_nm_per_μm": 0, "efficiency_of_an_ideal_solar_cell_0.5_μm_thick_by_direct_absorption_percent": 1.1}, "ground_state": {"method": "r²SCAN+U", "program": "dft", "energy_above_hull_meV_per_atom": 0, "magnetic_order": "ferromagnetic", "kind_of_order_is_decided_in_this_method": false}, "notes_on_the_results": {"notes": ["Every transition is moved up by 0.06 eV, which makes the least direct gap 2.15 eV, as in HSE06. The band gap in HSE06 is 2.10 eV, and without phonons nothing is absorbed between the two.", "The transition across r²SCAN+U's least direct gap, at the zone-boundary point k = (0.5, 0.5, −0.5), is forbidden or nearly so: its Kane energy 2|p|²/m is under 0.01 eV. No transition at that point up to 3.0 eV higher has a mean Kane energy of 1 eV.", "Direct absorption that is under 1 per μm, but can still matter in a thick piece, begins at the least direct gap of 2.15 eV.", "The polarisations' onsets lie close together: their spread, from where one reaches 1 per μm to where all do, is 0.05 eV.", "Up to 9 eV, the mean ε₂, smoothed by 0.1 eV, has peaks of 3.5 at 7.0 eV and 1.6 at 8.1 eV.", "The mean index rises by 0.0079 from 656 to 486 nm, for an Abbe number of 62.6, which doesn't count, since the crystal absorbs at or near those wavelengths.", "Sunlight (AM1.5G) offers 12.4 mA/cm² above the band gap of 2.10 eV, of which a film 500 nm thick on a mirror, with no reflection at its front, absorbs 0.7. With only the radiative loss of a perfect absorber with that gap, a film's efficiency would be 1.1%.", "The remaining notes are on the crystal's structure and ground state.", "The crystal's relaxation moved far from the starting structure.", "The crystal's relaxation began in space group Fm-3m with 8 atoms in the primitive cell, and didn't keep that symmetry.", "The magnetic order is undecided, since the lowest states are too close to rank with confidence."]}, "run_times": {"this_property": ["HSE06 single point with band energies (8 atoms, 60 k-points, bands at 5 k-points, spin-polarised): 29 s on 16 vCPUs (AMD EPYC).", "PBEsol+U single point, 2 runs (8 atoms, 3×3×3 k-mesh, spin-polarised): 5 to 7 s each on 4 vCPUs (Intel Xeon).", "PBEsol+U search for the lowest filling of the orbitals (8 atoms, 3×3×3 k-mesh, spin-polarised, light settings): 24 s on 4 vCPUs (AMD EPYC).", "HSE06 single point with band energies (8 atoms, 60 k-points, bands at 5 k-points, spin-polarised): 77 s on 16 vCPUs (AMD EPYC).", "r²SCAN+U single point with independent-particle optics (8 atoms, 320 k-points, 80-point k-mesh for the optics, 66 bands, k·p interpolation between the k-points, spin-polarised): 18 s on 16 vCPUs (AMD EPYC).", "r²SCAN+U single point with independent-particle optics (8 atoms, 320 k-points, 1 k-point for the optics, 18 empty bands, spin-polarised): 19 s on 16 vCPUs (Intel Xeon).", "Together these used 41 vCPU-minutes."]}}